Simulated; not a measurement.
{"formula": "EuAgW2O8", "space_group": "C2/m", "property": "Mössbauer parameters", "of": {"nucleus": "151Eu"}, "method": {"name": "r²SCAN", "program": "dft", "known_error": "In our tests its isomer shifts missed 26 measured ones by 1.3 mm/s on average, of a range of 14."}, "notes": ["The parameters are for atoms at rest. Velocities are for the γ ray of 21.54 keV. The coupling is eQVzz, for the ground level's tabulated quadrupole moment Q of +903 mb (Stone, IAEA, INDC(NDS)-0833, 2021).", "The isomer shift is against EuF₃, from the density at the nucleus by a straight line that is fitted to the measured shifts of 26 sites. It spreads the shifts of Eu(II) about half as widely again as they are measured. For Eu(III) it has held only in oxides and a fluoride. Beside Cl and Br, r²SCAN left that ion partly divalent, and its shift 4 mm/s too low. We haven't compared this nucleus's calculated couplings with measured ones.", "Spin–orbit coupling is left out, which can move the gradients at and beside Eu and W. In our tests it moved some heavy elements' by next to nothing, and Bi's in Bi₂Se₃ by over half.", "The gradients are those of the magnetic state, whose order, uneven filling of the orbitals or slight distortion can give a site a gradient or an asymmetry that the structure's symmetry forbids.", "The line was fitted to shifts from −13.6 to +0.8 mm/s, so one outside that range may be further off.", "The remaining notes are on the crystal's structure and ground state.", "r²SCAN puts Eu's filled 4f levels too high, which narrows the gap of a compound of divalent Eu or closes it, and its volume can be 5% too small. It also binds trivalent Eu too weakly, by about 0.6 eV for each Eu atom beyond its usual error, in our test against measurement.", "Beside the open 4f shell of trivalent Ce, Eu or Yb, the gap in r²SCAN usually opens at the 4f levels, and was 4 to 8 times too narrow in our tests on five oxides.", "r²SCAN can choose the wrong magnetic order, or give one to a crystal that really has none."], "caution": "The crystal's structure or ground state is in some doubt; see the notes after the results.", "values": {"sites": {"Eu": {"isomer_shift_mm_per_s": 1.2, "quadrupole_coupling_mm_per_s": null}}}, "structure": {"cell": {"a": 10.026, "b": 10.796, "c": 7.297, "beta": 127.41}, "sites": [["Ag", "4i", 0.1884, 0, 0.5127], ["Eu", "4g", 0, 0.1925, 0], ["W", "4h", 0, 0.3326, 0.5], ["W", "4i", 0.2954, 0, 0.0331], ["O", "4i", 0.0636, 0, 0.8697], ["O", "4i", 0.4783, 0, 0.6617], ["O", "8j", 0.0507, 0.2326, 0.3588], ["O", "8j", 0.1721, 0.372, 0.0882], ["O", "8j", 0.2215, 0.3759, 0.7516]], "relaxed_in": "r²SCAN", "starting_structure": "a calculated one from the Materials Project"}, "ground_state": {"method": "r²SCAN", "program": "dft", "energy_above_hull_meV_per_atom": 0, "magnetic_order": "ferromagnetic", "kind_of_order_is_decided_in_this_method": false}, "notes_on_the_results": {"notes": ["At Eu the calculation gives a quadrupole coupling eQVzz of −9.53 mm/s, from Vzz = −7.58 at 28° to its shortest bond (to O) and η = 0.55, with Vzz in 10²¹ V/m².", "No quadrupole coupling is given as a value, since the f shell isn't half full, and this calculation can't be relied on for which of its orbitals are filled.", "No hyperfine field is given, since in our tests at Eu and Gd its contact part was 3 to 8 times the whole measured field.", "The remaining notes are on the crystal's structure and ground state.", "Its Eu has a moment of about 6 μB, which marks it as trivalent, or nearly so. The real trivalent ion has no moment in its ground state, since its orbital moment, which is left out here, cancels its spin. r²SCAN also puts its one empty majority-spin 4f level at or just above the Fermi level, which closes any real gap or makes it far too narrow.", "The magnetic order is undecided, since the lowest states are too close to rank with confidence.", "The gap depends on the order: in r²SCAN and on the same k-points, another state, with opposed spins and no net moment, has a gap that is 0.06 eV wider."]}, "run_times": {"this_property": ["r²SCAN single point with electric field gradients (24 atoms, 5×5×5 k-mesh, spin-polarised): 33 s on 16 vCPUs (AMD EPYC)."]}}